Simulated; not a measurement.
{"formula": "Sc3Co7Al2", "space_group": "R-3m", "property": "Bader charges", "method": {"name": "r²SCAN, with Bader's analysis of the density", "program": "our DFT code", "known_error": "In our tests on over 100 crystals, our DFT code's and VASP's mean charges of an element differed by 0.01 e in the median, and by about 0.3 e at most, in perchlorates, where our DFT code's match a calculation with all the electrons."}, "notes": ["Sites are numbered by element in the order of the structure's list, and are given only where an element's atoms differ by 0.05 e or more.", "A Bader charge is not an oxidation state: in a salt it's usually smaller, and in an alloy it also counts how the atoms share the space.", "Our own script averages the atoms' charges, and gives any maximum of the density on a bond between two like atoms of a non-metal or metalloid to those atoms.", "Electrons between the atoms, as in an electride, count as an atom's unless the density has a maximum there.", "The remaining notes are on the crystal's structure and ground state.", "r²SCAN puts the magnetic metals Cr, Fe and Co too low in energy beside many of their compounds, so one that has been made can seem unstable, most of all where that element is among its competing phases.", "r²SCAN can give a metal moments that are too large, or that the real one lacks, and can choose the wrong order."], "values": {"mean_charges_e": {"Sc": 1.53, "Co": -1.07, "Al": 1.46}, "charges_of_unlike_sites_e": {"Co1": -0.57, "Co2": -1.15}, "mean_basin_volumes_Å3": {"Sc": 10.9, "Co": 16.7, "Al": 7.9}}, "structure": {"cell": {"a": 4.985, "c": 23.066}, "sites": [["Sc", "3a", 0, 0, 0], ["Sc", "6c", 0, 0, 0.1406], ["Co", "3b", 0, 0, 0.5], ["Co", "18h", 0.1655, 0.8345, 0.248], ["Al", "6c", 0, 0, 0.3331]], "relaxed_in": "r²SCAN", "starting_structure": "a guess, made by putting other elements into a known structure and scaling its cell"}, "ground_state": {"method": "r²SCAN", "program": "our DFT code", "energy_above_hull_meV_per_atom": 51, "magnetic_order": "antiferromagnetic"}, "run_times": {"this_property": ["Our DFT code, r²SCAN single point with Bader charges (24 atoms, 392 k-points, spin-polarised): 1.7 min on 16 vCPUs (AMD EPYC)."]}}